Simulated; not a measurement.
{"formula": "BaSn(IO3)6", "space_group": "R3", "property": "relaxed structure and formation energy", "method": {"name": "r²SCAN", "program": "our DFT code", "known_error": "On oxides and halides in our tests, it missed measured formation enthalpies by 0.07 eV per atom and volumes by 1% on average. Its competing phases and elements may have used any of our builds. Put on one zero, their energies agreed within 0.13 meV per atom in nine of ten, but about one magnetic run in fifty ended in another state."}, "notes": ["A learned potential took the relaxation's first steps, and DFT finished it. No distortion of lower symmetry was looked for, except any that an order of spins or orbitals brings, so the crystal may be unstable against one.", "The values with spin–orbit coupling rest on a further run, with no atom moved. All the others leave it out. In our tests on six compounds, our DFT code and VASP differed by 0.01 eV per atom on average in the coupling's effect on the formation energy.", "The hull is built from a list of measured and predicted phases of these elements, in the same method. Most of those were relaxed by a learned potential and then loosely by DFT, which in a few left the potential's cell as it was.", "A label such as I1 counts that element's sites, in the structure's order.", "The formation energy is relative to bcc Ba, grey Sn, solid I₂ and O₂ molecules.", "Our list of phases has no other structure of this formula, so none was compared.", "The gap in r²SCAN is typically 20 to 30% too narrow, by our tests."], "structure": {"cell": {"a": 11.388, "c": 11.237}, "sites": [["Ba", "3a", 0, 0, -0.0122], ["Sn", "3a", 0, 0, 0.3401], ["I", "9b", 0.0132, 0.6107, 0.1088], ["I", "9b", 0.0665, 0.3507, 0.8843], ["O", "9b", 0.0506, 0.4788, 0.6884], ["O", "9b", 0.0655, 0.5183, 0.446], ["O", "9b", 0.09, 0.1676, 0.4449], ["O", "9b", 0.1378, 0.7605, 0.3], ["O", "9b", 0.1573, 0.0618, 0.2179], ["O", "9b", 0.1944, 0.7833, 0.546]], "relaxed_in": "r²SCAN", "before_relaxation": {"source": "a guess, made by putting other elements into another crystal's structure, and relaxing or resizing it with learned potentials", "space_group": "R3", "cell": {"a": 11.348, "c": 11.285}, "sites": [["Ba", "3a", 0, 0, 0], ["Sn", "3a", 0, 0, 0.3439], ["I", "9b", 0.011, 0.6071, 0.1089], ["I", "9b", 0.0681, 0.3494, 0.8847], ["O", "9b", 0.0541, 0.4844, 0.6883], ["O", "9b", 0.0622, 0.5189, 0.4412], ["O", "9b", 0.0839, 0.1707, 0.4462], ["O", "9b", 0.1389, 0.7598, 0.2981], ["O", "9b", 0.157, 0.0655, 0.2204], ["O", "9b", 0.2018, 0.7848, 0.5447]]}}, "values": {"formation_energy_eV_per_atom": -0.736, "energy_above_hull_meV_per_atom": 0, "cohesive_energy_eV_per_atom": 3.2, "band_gap_eV": 3.65, "gap_is_direct": false, "least_direct_gap_eV": 3.77, "density_g_per_cm3": 5.15, "volume_Å3_per_atom": 16.18, "magnetic_order": "none", "formation_energy_with_spin_orbit_eV_per_atom": -0.721, "band_gap_with_spin_orbit_eV": 3.6, "least_direct_gap_with_spin_orbit_eV": 3.71, "dimensions_of_bonding": 3, "is_polar": true, "nearest_neighbours_Å": {"I–O": 1.79, "Sn–O": 2.03, "Ba–O": 2.8}, "neighbours": {"Ba": "9 O (3 at 2.80, 3 at 2.86 and 3 at 3.02 Å) [3 more O at 3.53 Å]", "Sn": "6 O (3 at 2.03 and 3 at 2.08 Å) [SnO₆ octahedron, angles 81 to 97°]", "I1 and I2": "3 O at 1.79 to 1.88 Å [IO₃ trigonal pyramid]", "O1 and O6": "1 I at 1.81 to 1.83 Å and 1 Ba at 2.80 to 2.86 Å", "O2 and O4": "1 I at 1.79 to 1.80 Å", "O3": "1 I at 1.87 Å and 1 Sn at 2.03 Å (I–O–Sn 132°)", "O5": "1 I at 1.88 Å, 1 Sn at 2.08 Å (I–O–Sn 132°) and 1 Ba at 3.02 Å"}, "shortest_distances_of_other_pairs_Å": {"Ba–Sn": 3.96}, "lowest_mixture_of_other_formulas": [{"formula": "Sn(IO3)4", "space_group": "P-1", "share_of_atoms": 0.654, "formation_energy_eV_per_atom": -0.516}, {"formula": "Ba(IO3)2", "space_group": "C2/c", "share_of_atoms": 0.346, "formation_energy_eV_per_atom": -1.139, "structure_is_from": "the Materials Project"}], "energy_above_that_mixture_meV_per_atom": -4}, "notes_on_the_results": {"notes": ["Through its 9 O, Ba shares a face with 1 Sn, and corners with 9 I. Through its 6 O, Sn shares a face with 1 Ba, and corners with 6 I. Through its 3 O, I1 shares corners with 1 Ba and 1 Sn. Through its 3 O, I2 shares corners with 2 Ba and 1 Sn.", "No moments survive from a start with parallel spins.", "The band gap is indirect, from a point near k = (0.2, 0.2, 0) to the zone-boundary point k = (0, 1, 0.5). The least direct gap lies at a point near k = (0, 1, 0.34). Here k is in the reciprocal axes of the conventional cell."]}, "run_times": {"relaxation_and_ground_state": ["The learned potential PET-MAD, first guess at the structure, which DFT may not use (26 atoms): 13 s on 4 vCPUs (Intel Xeon).", "Our DFT code, r²SCAN single point, 2 runs (26 atoms, 3×3×3 k-mesh): 53 s and 57 s (spin-polarised) on 4 vCPUs (Intel Xeon).", "Our DFT code, r²SCAN single point (26 atoms, 100 k-points): 21 s on 16 vCPUs (Intel Xeon).", "Our DFT code, r²SCAN relaxation (26 atoms, 3×3×3 k-mesh, 8 steps): 19 s on 16 vCPUs (Intel Xeon).", "Our DFT code, r²SCAN single point with band energies, 2 runs (26 atoms, 3×3×3 k-mesh): 22 s (bands at 23 k-points) and 38 s (bands at 51 k-points) on 16 vCPUs (Intel Xeon).", "Our DFT code, r²SCAN single point with band energies (26 atoms, 3×3×3 k-mesh, bands at 7 k-points): 70 s on 4 vCPUs (Intel Xeon).", "Our DFT code, r²SCAN+SOC single point with band energies (26 atoms, 3×3×3 k-mesh, bands at 11 k-points): 36 s on 16 vCPUs (Intel Xeon).", "Together these used 49 vCPU-minutes."]}}